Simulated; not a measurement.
{"formula": "SmNi2P2", "space_group": "I4/mmm", "property": "orbital make-up of the electronic states", "method": {"name": "r²SCAN, with Löwdin's projections of the states", "program": "our DFT code", "known_error": "In our tests on 61 crystals, our DFT code and VASP agreed within 0.05 eV on a centre and 1 point on a share nine times in ten, but another choice of orbitals often changes a share by 10 to 60% of itself, and typically moves a centre by 0.1 eV, or by 0.3 for an early metal's d and 0.7 for a metal's p."}, "notes": ["Our DFT code projects the states on free atoms' orbitals, made orthogonal by Löwdin's method, and our own script averages over energy, so counts and shares are approximate.", "A shell's centre is the mean energy of the middle 80% of its filled states, over all its element's atoms, and its marks are the means around their 10% and 90% points. Its count includes its share of the bonds, so a formally empty shell has one too.", "Energies are from the Fermi level, and states are counted down to −12 eV, or −17 for Sm 5d and P 3p. A shell may have gaps between its marks, so its centre is a mean and needn't be a level. Weight in a distant band can pull a mark far out, and the centre too.", "Densities of states are of both spins, and are converged to about 5%, except beside narrow peaks and in dips. Those at the Fermi level are averaged over about 0.1 eV, so beside a steep edge they take in its tail.", "The rest of the states lies in shells that aren't named, such as most elements' outer s, or in no orbital, as between the atoms. Most metals' empty p shells aren't projected on, so their neighbours' counts and shares take in part of that weight.", "The d shell of Sm is wide enough to take in part of the neighbours' states, so its weight in the filled states and at the Fermi level can be too high.", "The remaining notes are on the crystal's structure and ground state.", "Sm is calculated as trivalent, with its 4f electrons held in the core, so their moment and levels are left out. Its PAW file is pslibrary's, regenerated with an added f projector that was set by agreement with VASP."], "values": {"filled_shells": {"Sm 5d": {"electrons_per_atom": 2.5, "centre_eV": -3.65, "lower_mark_eV": null, "upper_mark_eV": -0.6}, "Ni 3d": {"electrons_per_atom": 8.9, "centre_eV": -2.44, "lower_mark_eV": -4.5, "upper_mark_eV": -0.8}, "P 3p": {"electrons_per_atom": 3.7, "centre_eV": -5.11, "lower_mark_eV": -7.4, "upper_mark_eV": -2.0}}, "states_at_the_fermi_level_per_eV_per_atom": 0.33, "mean_states_per_eV_per_atom_in_ranges_from_the_fermi_level": {"−1.5 to 0 eV": 0.69, "−0.3 to 0 eV": 0.37, "0 to 0.3 eV": 0.27, "0 to 1.5 eV": 0.33}, "shares_at_the_fermi_level_percent": {"Ni 3d": 49, "P 3p": 24, "Sm 5d": 19, "the rest": 9}, "states_at_the_fermi_level_per_eV_per_atom_of_its_element": {"Sm 5d": 0.31, "Ni 3d": 0.4, "P 3p": 0.2}}, "structure": {"cell": {"a": 3.908, "c": 9.408}, "sites": [["Sm", "2a", 0, 0, 0], ["Ni", "4d", 0, 0.5, 0.25], ["P", "4e", 0, 0, 0.3728]], "relaxed_in": "r²SCAN", "starting_structure": "a calculated one from the Materials Project"}, "ground_state": {"method": "r²SCAN", "program": "our DFT code", "energy_above_hull_meV_per_atom": 0, "magnetic_order_without_4f_moments": "none"}, "notes_on_the_results": {"notes": ["Part of Sm 5d lies far down, among the s bands, which pull its lower mark down to −10.3 eV, so that isn't given as a value.", "Within 1.5 eV of the Fermi level the density of states, per eV and atom and averaged over about 0.1 eV, is highest (1.51) at −0.80 eV. It stays above half of that from −1.08 to −0.63 eV. Within 1.5 eV of the Fermi level it is lowest (0.19) at +0.45 eV."]}, "run_times": {"this_property": ["Our DFT code, r²SCAN single point with density of states (5 atoms, 10×10×10 k-mesh, 18×18×18 k-mesh for the density of states): 28 s on 4 vCPUs (AMD EPYC)."]}}